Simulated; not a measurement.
{"formula": "YScO3", "space_group": "P6_3cm", "property": "relaxed structure and formation energy", "method": {"name": "r²SCAN", "program": "dft", "known_error": "On oxides and halides in our tests, it missed measured formation enthalpies by 0.07 eV per atom and volumes by 1% on average. Its competing phases and elements may have used any of our builds. Put on one zero, their energies agreed within 0.13 meV per atom in nine of ten, but about one magnetic run in fifty ended in another state."}, "notes": ["A learned potential took the relaxation's first steps, and DFT finished it. No distortion of lower symmetry was looked for, except any that an order of spins or orbitals brings, so the crystal may be unstable against one.", "The hull is built from a list of measured and predicted phases of these elements, in the same method. Most of those were relaxed by a learned potential and then loosely by DFT, which in a few left the potential's cell as it was.", "In our tests the cohesive energies of 22 transition metals missed by 0.4 eV per atom on average, and a compound carries its elements' errors in proportion.", "A label such as Y1 counts that element's sites, in the structure's order.", "The formation energy is relative to hcp Y (ferromagnetic in r²SCAN, unlike the real metal; the moments lower that metal by about 40 meV per Y atom), hcp Sc (ferromagnetic in r²SCAN, unlike the real metal; the moments lower that metal by about 40 meV per Sc atom) and O₂ molecules.", "The relaxed crystal is itself among the listed phases, one from the Materials Project.", "The gap in r²SCAN is typically 20 to 30% too narrow, by our tests."], "values": {"formation_energy_eV_per_atom": -3.844, "energy_above_hull_meV_per_atom": 24, "cohesive_energy_eV_per_atom": 7.18, "band_gap_eV": 3.68, "gap_is_direct": true, "least_direct_gap_eV": 3.68, "density_g_per_cm3": 4.52, "volume_Å3_per_atom": 13.37, "magnetic_order": "none", "dimensions_of_bonding": 3, "is_polar": true, "nearest_neighbours_Å": {"Sc–O": 2.03, "Y–O": 2.29}, "neighbours": {"Y1": "7 O (3 at 2.29, 3 at 2.33 and 1 at 2.46 Å)", "Y2": "7 O (3 at 2.29, 3 at 2.32 and 1 at 2.62 Å)", "Sc": "5 O at 2.03 to 2.08 Å [ScO₅ trigonal bipyramid]", "O1 and O2": "3 Sc at 2.07 to 2.08 Å and 1 Y at 2.46 to 2.62 Å", "O3 and O4": "1 Sc at 2.03 to 2.05 Å and 3 Y at 2.29 to 2.33 Å"}, "shortest_distances_of_other_pairs_Å": {"Y–Sc": 3.45, "Sc–Sc": 3.56, "Y–Y": 3.56}, "lowest_mixture_of_other_formulas": [{"formula": "Y3ScO6", "space_group": "R-3", "share_of_atoms": 0.667, "formation_energy_eV_per_atom": -3.873, "structure_is_by_analogy": true}, {"formula": "Sc2O3", "space_group": "Ia-3", "share_of_atoms": 0.333, "formation_energy_eV_per_atom": -3.857, "structure_is_from": "the Materials Project"}], "energy_above_that_mixture_meV_per_atom": 24}, "measured": ["Measured on YScO3 (amorphous): band gap 6.0 eV (film).", "Measured on YScO3 (phase not stated): band gap 5.8 eV (film, co-sputtered on Ge).", "Measured on YScO3 (perovskite, Pnma): density 4.931 g/cm³ (from unit-cell volume)."], "structure": {"cell": {"a": 6.168, "c": 12.178}, "sites": [["Y", "2a", 0, 0, 0], ["Y", "4b", "1/3", "2/3", 0.0382], ["Sc", "6c", 0.3337, 0, 0.2726], ["O", "2a", 0, 0, 0.2979], ["O", "4b", "1/3", "2/3", 0.2532], ["O", "6c", 0.3081, 0, 0.105], ["O", "6c", 0.3588, 0, 0.4392]], "relaxed_in": "r²SCAN", "before_relaxation": {"source": "a calculated one from the Materials Project", "space_group": "P6_3cm", "cell": {"a": 6.174, "c": 12.195}, "sites": [["Y", "2a", 0, 0, 0], ["Y", "4b", "1/3", "2/3", 0.0384], ["Sc", "6c", 0.3337, 0, 0.2726], ["O", "2a", 0, 0, 0.2983], ["O", "4b", "1/3", "2/3", 0.2525], ["O", "6c", 0.3077, 0, 0.1047], ["O", "6c", 0.3593, 0, 0.4394]]}}, "notes_on_the_results": {"notes": ["Through its 7 O, each Y shares edges with 6 Y and 3 Sc, and corners with 3 Sc. Through its 5 O, Sc shares edges with 3 Y, and corners with 3 Y and 6 Sc (Sc–O–Sc 118 to 119°).", "Another structure of this formula, one from the Materials Project in space group Pnma, lies 9 meV per atom below the crystal. That structure has a formation energy of −3.852 eV per atom and 12.3 Å³ per atom, and is listed with 20 atoms in its primitive cell. On its own mesh of k-points, that structure's gap is 5.1 eV in r²SCAN. The Materials Project or the COD lists a sample in that space group.", "No moments survive from a start with parallel spins.", "The band gap is direct, at Γ."]}, "run_times": {"relaxation_and_ground_state": ["The learned potential PET-MAD, first guess at the structure, which DFT may not use (30 atoms): 11 s on 4 vCPUs (AMD EPYC).", "r²SCAN single point, 2 runs (30 atoms): 18 s (32 k-points, spin-polarised) and 23 s (108 k-points) on 4 vCPUs (AMD EPYC).", "r²SCAN relaxation (30 atoms, 32 k-points, 4 steps): 9 s on 16 vCPUs (AMD EPYC).", "r²SCAN single point with band energies (30 atoms, 32 k-points, bands at 39 k-points): 16 s on 16 vCPUs (AMD EPYC).", "r²SCAN single point with band energies (30 atoms, 32 k-points, bands at 3 k-points): 19 s on 4 vCPUs (AMD EPYC).", "Together these used 11 vCPU-minutes."]}}